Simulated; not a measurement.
{"series": "added HX (3.1 per nm², or 4/9 for each (1×1) cell of the unreconstructed face), on a rearranged form of bare anatase TiO₂(001)", "what_changes": "the halogen X", "about": "These values are gathered from the members' own records, and the series may have further members that aren't given here. A pair of members is compared in the methods that have both. The methods disagree on it if two put it in opposite orders, each by more than any stated margin, and it's otherwise too close to tell if one is within that margin. Signs are counted likewise. A percentage is null where the mean size is within the margin. Agreement between methods doesn't show that they're right.", "quantities": [{"quantity": "the mean energy of HX(g) → HX(surface, split or whole), in eV", "methods_and_checks": ["r²SCAN+rVV10, on the lowest structures that a search on learned potentials and DFT's relaxations found. A mean or a change counts from the starting surface. RPBE, rev-vdW-DF2 and HSE06 are single points on the r²SCAN+rVV10 structures and lattice, and of those only rev-vdW-DF2 has dispersion. The cell keeps the untreated lattice, so a modified layer can be strained. Energies have no zero-point, thermal or spin–orbit terms, and none is a barrier. These values haven't been checked against measurements. The starting surface is a rearranged form, which a search with nothing added found below the surface as it was first made."], "members": [{"member": "F", "note": "Back bonds broken in the cell: 4. Added atoms that lie beneath a neighbour, other than H on N, O or a halogen: 0. Atoms other than H, N, O, S and halogens that lie over 1.2 Å from the starting places that they best match: 2 Ti (up to 2.5 Å). Still whole: 0 of the 4 HF. New bonds among the surface's own atoms: 6 Ti–O. These changes count from the rearranged start. Of the back bonds of the surface as it was first made it breaks fewer (3), so some may only undo that rearrangement. Formed, and still on the surface: 1 H₂O (1 bonded to an atom of the surface).", "r²SCAN+rVV10": -2.06, "RPBE": -1.17, "rev-vdW-DF2": -1.78, "HSE06": -1.73}, {"member": "Cl", "note": "Back bonds broken in the cell: 4. Added atoms that lie beneath a neighbour, other than H on N, O or a halogen: 0. Atoms other than H, N, O, S and halogens that lie over 1.2 Å from the starting places that they best match: 2 Ti (up to 2.3 Å). Still whole: 0 of the 4 HCl. New bonds among the surface's own atoms: 6 Ti–O. These changes count from the rearranged start. Of the back bonds of the surface as it was first made it breaks fewer (3), so some may only undo that rearrangement. Formed, and still on the surface: 1 H₂O (1 bonded to an atom of the surface).", "r²SCAN+rVV10": -1.76, "RPBE": -0.76, "rev-vdW-DF2": -1.48, "HSE06": -1.41}, {"member": "Br", "note": "Back bonds broken in the cell: 4. Added atoms that lie beneath a neighbour, other than H on N, O or a halogen: 0. Atoms other than H, N, O, S and halogens that lie over 1.2 Å from the starting places that they best match: 2 Ti (up to 2.4 Å). Still whole: 0 of the 4 HBr. New bonds among the surface's own atoms: 6 Ti–O. These changes count from the rearranged start. Of the back bonds of the surface as it was first made it breaks fewer (3), so some may only undo that rearrangement. Formed, and still on the surface: 1 H₂O (1 bonded to an atom of the surface).", "r²SCAN+rVV10": -1.77, "RPBE": -0.72, "rev-vdW-DF2": -1.48, "HSE06": -1.38}], "agreement": {"margin": 0.03, "all methods": {"on_each_member's_sign": {"agree": 3, "disagree": 0}, "on_each_pair's_order": {"agree": 2, "disagree": 0, "too_close_to_tell": 1}}, "RPBE against r²SCAN+rVV10": {"on_each_member's_sign": {"agree": 3, "disagree": 0}, "on_each_pair's_order": {"agree": 2, "disagree": 0, "too_close_to_tell": 1}, "mean_difference": 0.98, "mean_absolute_difference_as_percent_of_the_mean_size": 52.6, "mean_absolute_difference_in_changes_between_members_as_percent_of_their_mean_size": 53.3}, "rev-vdW-DF2 against r²SCAN+rVV10": {"on_each_member's_sign": {"agree": 3, "disagree": 0}, "on_each_pair's_order": {"agree": 2, "disagree": 0, "too_close_to_tell": 1}, "mean_difference": 0.283, "mean_absolute_difference_as_percent_of_the_mean_size": 15.2, "mean_absolute_difference_in_changes_between_members_as_percent_of_their_mean_size": 3.3}, "HSE06 against r²SCAN+rVV10": {"on_each_member's_sign": {"agree": 3, "disagree": 0}, "on_each_pair's_order": {"agree": 2, "disagree": 0, "too_close_to_tell": 1}, "mean_difference": 0.357, "mean_absolute_difference_as_percent_of_the_mean_size": 19.1, "mean_absolute_difference_in_changes_between_members_as_percent_of_their_mean_size": 20.0}}}, {"quantity": "the rise of the vacuum level over the slab's inside, in eV", "methods_and_checks": ["r²SCAN+rVV10, on the lowest structures that a search on learned potentials and DFT's relaxations found. A mean or a change counts from the starting surface. RPBE, rev-vdW-DF2 and HSE06 are single points on the r²SCAN+rVV10 structures and lattice, and of those only rev-vdW-DF2 has dispersion. The cell keeps the untreated lattice, so a modified layer can be strained. Energies have no zero-point, thermal or spin–orbit terms, and none is a barrier. These values haven't been checked against measurements. The starting surface is a rearranged form, which a search with nothing added found below the surface as it was first made. A rebuilt layer's shift of levels depends on the structure that its search ended in, which all the methods share. In 76 such layers a second search moved it by a mean 22% (0.24 eV) in r²SCAN+rVV10, and by up to 2 eV, with a change of sign. It moved 78 plain overlayers' shifts by a mean 4%, and seven of those by 0.05 to 0.5 eV."], "members": [{"member": "F", "r²SCAN+rVV10": 0.37, "RPBE": 0.35, "rev-vdW-DF2": 0.32, "HSE06": 0.42}, {"member": "Cl", "r²SCAN+rVV10": 0.77, "RPBE": 0.77, "rev-vdW-DF2": 0.68, "HSE06": 0.81}, {"member": "Br", "r²SCAN+rVV10": 0.85, "RPBE": 0.82, "rev-vdW-DF2": 0.72, "HSE06": 0.89}], "agreement": {"margin": 0.03, "all methods": {"on_each_member's_sign": {"agree": 3, "disagree": 0}, "on_each_pair's_order": {"agree": 3, "disagree": 0}}, "RPBE against r²SCAN+rVV10": {"on_each_member's_sign": {"agree": 3, "disagree": 0}, "on_each_pair's_order": {"agree": 3, "disagree": 0}, "mean_difference": -0.0167, "mean_absolute_difference_as_percent_of_the_mean_size": 2.5, "mean_absolute_difference_in_changes_between_members_as_percent_of_their_mean_size": 6.3}, "rev-vdW-DF2 against r²SCAN+rVV10": {"on_each_member's_sign": {"agree": 3, "disagree": 0}, "on_each_pair's_order": {"agree": 3, "disagree": 0}, "mean_difference": -0.09, "mean_absolute_difference_as_percent_of_the_mean_size": 13.6, "mean_absolute_difference_in_changes_between_members_as_percent_of_their_mean_size": 16.7}, "HSE06 against r²SCAN+rVV10": {"on_each_member's_sign": {"agree": 3, "disagree": 0}, "on_each_pair's_order": {"agree": 3, "disagree": 0}, "mean_difference": 0.0433, "mean_absolute_difference_as_percent_of_the_mean_size": 6.5, "mean_absolute_difference_in_changes_between_members_as_percent_of_their_mean_size": 2.1}}}, {"quantity": "the energy to take off H₂O(g), in eV", "methods_and_checks": ["r²SCAN+rVV10. Each value is one local removal from the lowest structure that a search found, with ligands from within 5 Å. What stays behind was only relaxed, so a value is an upper bound, and can jump by several eV between members with the atom that was within reach and how well its hole heals. All the methods share those structures, so their agreement doesn't make such a jump a trend in etching. None has been checked against a measurement. RPBE, rev-vdW-DF2 and HSE06 are single points on the r²SCAN+rVV10 structures and lattice, and of those only rev-vdW-DF2 has dispersion. The cell keeps the untreated lattice, so a modified layer can be strained. Energies have no zero-point, thermal or spin–orbit terms, and none is a barrier."], "members": [{"member": "F", "note": "Bonds cut: 1 Ti–O. It had 2 of its 2 ligands already.", "r²SCAN+rVV10": 1.07, "RPBE": 0.1, "rev-vdW-DF2": 0.84, "HSE06": 0.57}, {"member": "Cl", "note": "Bonds cut: 1 Ti–O. It had 2 of its 2 ligands already.", "r²SCAN+rVV10": 1.27, "RPBE": 0.51, "rev-vdW-DF2": 1.08, "HSE06": 1.0}, {"member": "Br", "note": "Bonds cut: 1 Ti–O. It had 2 of its 2 ligands already.", "r²SCAN+rVV10": 1.17, "RPBE": 0.36, "rev-vdW-DF2": 0.98, "HSE06": 0.86}], "agreement": {"margin": 0.03, "all methods": {"on_each_member's_sign": {"agree": 3, "disagree": 0}, "on_each_pair's_order": {"agree": 3, "disagree": 0}}, "RPBE against r²SCAN+rVV10": {"on_each_member's_sign": {"agree": 3, "disagree": 0}, "on_each_pair's_order": {"agree": 3, "disagree": 0}, "mean_difference": -0.847, "mean_absolute_difference_as_percent_of_the_mean_size": 72.4, "mean_absolute_difference_in_changes_between_members_as_percent_of_their_mean_size": 105.0}, "rev-vdW-DF2 against r²SCAN+rVV10": {"on_each_member's_sign": {"agree": 3, "disagree": 0}, "on_each_pair's_order": {"agree": 3, "disagree": 0}, "mean_difference": -0.203, "mean_absolute_difference_as_percent_of_the_mean_size": 17.4, "mean_absolute_difference_in_changes_between_members_as_percent_of_their_mean_size": 20.0}, "HSE06 against r²SCAN+rVV10": {"on_each_member's_sign": {"agree": 3, "disagree": 0}, "on_each_pair's_order": {"agree": 3, "disagree": 0}, "mean_difference": -0.36, "mean_absolute_difference_as_percent_of_the_mean_size": 30.8, "mean_absolute_difference_in_changes_between_members_as_percent_of_their_mean_size": 115.0}}}]}